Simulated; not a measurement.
{"formula": "C11H11N3S2", "space_group": "P-1", "property": "effective masses", "method": {"name": "r²SCAN+rVV10 without spin–orbit coupling or phonons, as the bare bands' conductivity masses, averaged over each edge's carriers at 300 K", "program": "The DFT code and BoltzTraP2 26.3.1"}, "notes": ["A carrier's mass is the harmonic mean over directions.", "The distance to the next band is the least at one k-point, among the states within 0.1 eV of the edge.", "A density-of-states mass gives the effective density of states at 300 K, and can lie under the conductivity mass where a band isn't parabolic.", "Values are capped at 50 mₑ. A heavier mass is only rough, and the interpolation's noise can make it far too light.", "Coordinates of k are in the reciprocal axes of the conventional cell.", "The remaining notes are on the crystal's structure and ground state.", "In a crystal of molecules, the gap in r²SCAN+rVV10 was typically 35 to 45% narrower than by G₀W₀ in our tests."], "structure": {"cell": {"a": 6.522, "b": 8.012, "c": 11.233, "alpha": 84.7, "beta": 77.43, "gamma": 71.12}, "sites": [["C", "2i", 0.0131, 0.2182, 0.4921], ["C", "2i", 0.0672, 0.3271, 0.395], ["C", "2i", 0.1475, 0.1592, 0.5778], ["C", "2i", 0.2358, 0.8348, 0.9355], ["C", "2i", 0.2552, 0.3787, 0.3831], ["C", "2i", 0.3368, 0.2087, 0.5663], ["C", "2i", 0.3181, 0.4937, 0.277], ["C", "2i", 0.3205, 0.7387, 0.8133], ["C", "2i", 0.3891, 0.3185, 0.4694], ["C", "2i", 0.4011, 0.3554, 0.0765], ["C", "2i", 0.4749, 0.8165, 0.093], ["H", "2i", 0.0386, 0.624, 0.6712], ["H", "2i", 0.1021, 0.0761, 0.6541], ["H", "2i", 0.1341, 0.8213, 0.4981], ["H", "2i", 0.099, 0.797, 0.9926], ["H", "2i", 0.1886, 0.9778, 0.9238], ["H", "2i", 0.1726, 0.5791, 0.244], ["H", "2i", 0.2072, 0.672, 0.7978], ["H", "2i", 0.3449, 0.8298, 0.7368], ["H", "2i", 0.4009, 0.5788, 0.3043], ["H", "2i", 0.4442, 0.1603, 0.6319], ["H", "2i", 0.4648, 0.6405, 0.5394], ["N", "2i", 0.2169, 0.4211, 0.0368], ["N", "2i", 0.429, 0.7712, 0.9914], ["N", "2i", 0.4669, 0.3913, 0.1741], ["S", "2i", 0.2542, 0.318, 0.9053], ["S", "2i", 0.3093, 0.9677, 0.1923]], "relaxed_in": "r²SCAN+rVV10", "starting_structure": "a measured one from the Crystallography Open Database"}, "values": {"electron_mass_mₑ": 3.5, "electron_masses_by_direction_mₑ": {"at 13° from the normal to the bc plane": 1.6, "at 4° from b": 5.1, "at 2° from the normal to the ab plane": 23}, "electron_density_of_states_mass_mₑ": 3.3, "effective_density_of_conduction_states_at_300_K_per_cm3": 1.5e+20, "conduction_bottom_at": "Γ", "distance_to_the_next_conduction_band_eV": 0.07, "hole_mass_mₑ": 13, "hole_masses_by_direction_mₑ": {"at 10° from a": 6.2, "at 10° from the normal to the ac plane": 20, "normal to the ab plane": "over 50"}, "hole_density_of_states_mass_mₑ": 10, "effective_density_of_valence_states_at_300_K_per_cm3": 8.4e+20, "valence_top_at": "near k = (0.11, −0.3, 0.5)", "distance_to_the_next_valence_band_eV": 0.01}, "ground_state": {"method": "r²SCAN+rVV10", "program": "dft", "energy_above_hull_meV_per_atom": 214, "magnetic_order": "none"}, "notes_on_the_results": {"notes": ["Holes, whose edge lies at a point near k = (0.11, −0.3, 0.5): 6.19 mₑ at 10° from a, 20.5 at 10° from the normal to the ac plane and 74 normal to the ab plane, with a harmonic mean of 13.4. Their density-of-states mass, with all bands and valleys, is 10.4 mₑ. At the edge's own wavevector, the next band lies 0.15 eV lower. Among the states within 0.1 eV of the edge, that vertical distance falls to about 0.01 eV."], "on_the_method": {"known_error": "We have no test on crystals of molecules or on bands as narrow as its electrons' and holes', whose masses depend strongly on the functional, and whose real carriers often hop as small polarons."}}, "run_times": {"this_property": ["r²SCAN+rVV10 single point with band energies, 5 runs (54 atoms, 18 k-points): from 15 s (bands at 61 k-points) to 61 s (bands at 320 k-points) on 16 vCPUs, summing to 2.2 min.", "BoltzTraP2, band interpolation and Boltzmann transport (54 atoms, 6 bands, 327 irreducible k-points): 3 s on 4 vCPUs (Intel Xeon).", "Together these used 36 vCPU-minutes."]}}